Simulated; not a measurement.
{"formula": "PbSnTe2", "space_group": "R3m", "property": "point defect", "of": {"defect": "Te on Sn's site"}, "method": {"name": "DD-RSH-CAM supercell at one k-point, with the atoms held where r²SCAN+rVV10 left them after a search in PBEsol, and corrected for its size", "program": "VASP 6.6.1, with our DFT code for the band gap and the permittivities, and pydefect 0.10.1 for the correction", "known_error": "This sort of defect wasn't checked systematically, but donors' levels deeper than 0.1 eV were 0.4 eV from measured ones on average, and anion vacancies' 0.2 eV."}, "notes": ["Charges from +2 to 0 were calculated, in a supercell of 48 atoms whose images lie 12.2 Å apart. There, at one mean-value k-point, away from Γ, VASP relaxed ten defect structures with PBEsol, and then, with r²SCAN+rVV10, the best at each charge that the defect held. A relaxation stops, often at its first step in the second functional, once it is predicted to gain under 4 meV more in the first or 8 meV in the second, and that gain is counted. One that runs out of steps may have up to 50 meV left. The size correction (after Kumagai and Oba) uses a static permittivity of 37 to 45 by axis.", "Only the nearest neighbours are listed, so longer bonds may be left out.", "The remaining notes are on the crystal's structure and ground state.", "Without spin–orbit coupling, the gap in r²SCAN+rVV10 of a compound of Pb, Bi or Po can be far wider than the real one, as it is in PbTe and Bi₂Te₃.", "With spin–orbit coupling a gap in r²SCAN+rVV10 is usually too narrow, so it needn't be nearer the real one than the gap without."], "caution": "Some of these results are doubtful; see the notes after them.", "structure": {"cell": {"a": 4.42, "c": 24.235}, "sites": [["Pb", "3a", 0, 0, 0], ["Sn", "3a", 0, 0, 0.172], ["Te", "3a", 0, 0, 0.5937], ["Te", "3a", 0, 0, 0.7713]], "relaxed_in": "r²SCAN+rVV10", "starting_structure": "a calculated one from the Alexandria database"}, "values": {"host_band_gap_eV": 0.43, "stable_charges": [0], "further_charges_may_be_stable": true, "transition_levels": []}, "ground_state": {"method": "r²SCAN+rVV10", "program": "our DFT code", "energy_above_hull_meV_per_atom": 58, "magnetic_order": "none"}, "notes_on_the_results": {"notes": ["VASP then ran DD-RSH-CAM on one of the defect's structures and on the perfect cell, with the atoms held. Those are the states that were stable in r²SCAN or might become so, and the hybrid hasn't tested any other charge. The valence-band top is the perfect cell's highest level, moved by r²SCAN's step from its k-point to the true top, and the gap of 0.4 eV is DD-RSH-CAM's by our DFT code. Spin–orbit coupling is left out, and may narrow that gap by up to about 1 eV. DD-RSH-CAM's share of exact exchange falls from 100% at short range to 5% at long range, which is the inverse of the crystal's electronic permittivity, and is half way between at 0.4 Å.", "The defect is neutral at every Fermi level, with no level found in the gap. No positive state was found to be stable in the gap. No negative state was found to be stable in the gap.", "Counting from the valence-band top, the study from r²SCAN+rVV10's energies, in HSE06's gap of 0.5 eV, has no level in the gap.", "At a charge of 0, it has 5 Te at 2.90 to 3.47 Å, where Sn had 6 Te at 3.03 to 3.33 Å (of which 1 Te is now 3.61 Å away).", "No run was made at a negative charge, since the search stops where PBEsol shows no level of the defect's own for more electrons, so such a state isn't ruled out.", "The remaining notes are on the crystal's structure and ground state.", "Another structure of this formula, one from the Materials Project in space group R-3m, lies 53 meV per atom below the crystal."]}, "run_times": {"this_property": ["Our DFT code, r²SCAN DFPT permittivity and Born charges with their ground state (4 atoms, 196 k-points, 784-point k-mesh for the density and further k-points of its own for the field's response): 97 s on 4 vCPUs (AMD EPYC).", "Our DFT code, RPA@r²SCAN dielectric matrix at one q-point with its ground state (4 atoms, 4 k-points, 1,227 empty bands, 150 eV screening cutoff): 9 s on 16 vCPUs (AMD EPYC).", "Our DFT code, DD-RSH-CAM single point (4 atoms, 108 k-points): 32 s on 16 vCPUs (AMD EPYC).", "Our DFT code, DD-RSH-CAM's screened stand-in single point with band energies (4 atoms, 108 k-points, bands at 9 k-points): 76 s on 16 vCPUs (AMD EPYC).", "Our DFT code, r²SCAN single point, 2 runs (4 atoms): 5 s (75 k-points) and 8 s (338 k-points) on 4 vCPUs (AMD EPYC).", "Our DFT code, r²SCAN single point with band energies, 5 runs (4 atoms, 196 k-points): from 5 s (bands at 4 k-points) to 13 s (bands at 99 k-points) on 4 vCPUs (AMD EPYC), summing to 41 s.", "Our DFT code, HSE06 single point with band energies (4 atoms, 108 k-points, bands at 9 k-points): 86 s on 16 vCPUs (AMD EPYC).", "Our DFT code, r²SCAN DFPT Γ-point phonons, permittivity and Born charges with their ground state (4 atoms, 196 k-points, 784-point k-mesh for the density and further k-points of its own for the field's response): 44 s on 16 vCPUs (AMD EPYC).", "pydefect, finite-size charge corrections, 5 runs: 2 to 3 s each on 4 vCPUs, summing to 13 s.", "Its runs, timed or not, include those on the perfect crystal, and the semilocal search for the defect's structures."]}}